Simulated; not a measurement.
{"formula": "CuCo3(PO4)4", "space_group": "Pm", "property": "altermagnetism and spin splitting", "method": {"name": "r²SCAN+U (U = 3 eV on Cu and 2.3 eV on Co)", "program": "dft", "known_error": "Its classing of a given order agreed with a second analysis for all 137 antiferromagnets in our tests, so it is as sure as the calculated order and structure."}, "notes": ["These values belong to the calculated collinear order, which may well not be the real one, and another order would have others.", "The remaining notes are on the crystal's structure and ground state.", "In our tests on oxides, the gap in r²SCAN with a U missed measured ones by 0.5 eV on average, and was about as often too wide as too narrow.", "r²SCAN+U can choose the wrong magnetic order, or give one to a crystal that really has none."], "caution": "The crystal's structure or ground state is in some doubt; see the notes after the results.", "structure": {"cell": {"a": 4.823, "b": 5.852, "c": 9.723, "beta": 92.43}, "sites": [["Cu", "1a", 0.0799, 0, -0.0218], ["Co", "1a", 0.3995, 0, 0.5075], ["Co", "1b", 0.5094, 0.5, 0.0693], ["Co", "1b", 0.9004, 0.5, 0.5495], ["P", "1a", 0.5441, 0, 0.1834], ["P", "1a", 0.8569, 0, 0.6801], ["P", "1b", 0.0276, 0.5, 0.8771], ["P", "1b", 0.325, 0.5, 0.376], ["O", "1a", 0.167, 0, 0.6561], ["O", "1a", 0.2276, 0, 0.1518], ["O", "1a", 0.5789, 0, 0.3409], ["O", "1a", 0.8225, 0, 0.8364], ["O", "1b", 0.0865, 0.5, 0.7238], ["O", "1b", 0.2647, 0.5, 0.2223], ["O", "1b", 0.6405, 0.5, 0.4046], ["O", "1b", 0.7229, 0.5, 0.901], ["O", "2c", 0.1946, 0.3019, 0.9514], ["O", "2c", 0.1831, 0.2953, 0.448], ["O", "2c", 0.6772, 0.2129, 0.1207], ["O", "2c", 0.6977, 0.2039, 0.6123]], "relaxed_in": "r²SCAN+U (U = 3 eV on Cu and 2.3 eV on Co)", "starting_structure": "a calculated one from the Materials Project"}, "values": {"is_altermagnet": false, "largest_spin_moment_within_a_sphere_μB": 3.01}, "ground_state": {"method": "r²SCAN+U", "program": "dft", "energy_above_hull_meV_per_atom": 84, "magnetic_order": "antiferromagnetic", "kind_of_order_is_decided_in_this_method": false}, "notes_on_the_results": {"notes": ["In the calculated order, spins are opposed in half of the Co1–Co3 pairs at 3.81 Å and in half at 3.82 Å. An element's sites are numbered as they come in the structure. The real crystal's pattern can be another.", "It isn't an altermagnet, since a translation takes one spin's atoms to the other's, which makes the two spins' bands the same at every k-point. None of the orders that were searched is one.", "The remaining notes are on the crystal's structure and ground state.", "The crystal's relaxation moved far from the starting structure.", "In its magnetic order, a distortion shifts atoms by up to 0.01 Å, which is averaged out in the structure that is given."]}}